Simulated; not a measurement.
{"material": "amorphous SiO₂/largely crystalline HfO₂ with an oxide layer of 50% Ge and 50% Lu", "family": "dipole layers between amorphous silica and largely crystalline hafnia", "design": {"dopant": "Ge", "codopant": "Lu", "share": 50}, "added_cations_1e14_per_cm2": {"Ge": 3.63, "Lu": 3.63}, "method": "Learned potentials made this structure. NEP89 quenched the two films, and PET-MAD relaxed them, and then, with every mass set to 25 u, melted the middle of the stack at 5000 K, held it at 3200 K for 4.5 ps, cooled it to 1400 K in 9 ps and then to 100 K, and relaxed it. r²SCAN at 500 eV (PAW, Γ point, dipole correction) then relaxed it for up to 12 steps, towards 0.12 eV/Å. Atoms tagged 0 stayed where the potentials put them, and those tagged 2 moved as one body. The undoped stacks' and crystalline oxides' values were calculated beforehand in the DFT code, with the same PAW files. A threshold shift is the vacuum step of a blank, which is the same stack with a layer of HfO₂, less this stack's.", "check_against_measurements": "This method missed its check: for six elements, differences between mean shifts were 0.32 V off, where 0.25 was allowed and predicting no change gives 0.44. That supports a large change's direction, and not its size. The other quantities are unchecked. No measured shift was compared for Ge. No measured shift was compared for Lu.", "limits": "There is no silicon channel, gate metal or fixed charge, and the layer was put at the interface by hand. The potentials have no explicit long-range electrostatics. PET-MAD's energies favour large dipoles more than r²SCAN's do, so it probably exaggerates differences between layers. The slab's free faces can set its gap. The melt's height is fixed by an assumed volume for each oxide, which the added thickness mostly repeats.", "note": "This is one small glass. Its step scatters from glass to glass by 0.6 to 1.2 V, depending on the layer, so only the mean of many is a prediction. A state's shares are as the DFT code divides it among the atoms, and another division would give other shares.", "zero_of_the_shifts": "The blank only adds HfO₂ to HfO₂, which should shift nothing, yet its vacuum step lies 0.26 ± 0.05 V from that of the stack with no layer, for an unknown cause. So the zero of these shifts is unsure by about that much, and those from the blank were mostly more negative than the measured ones. This layer's mean shift is negative from the blank and positive from the stack with no layer, so the calculation doesn't show which way it moves a threshold.", "threshold_shift_of_all_cells_V": {"mean": -0.124, "standard_error": 0.075, "cells": 124, "mean_from_the_stack_with_no_layer": 0.142}, "r2SCAN": {"vacuum_step_hafnia_less_silica_eV": -1.576, "slab_gap_eV": 4.228, "highest_filled_state_shares": {"O": 0.87, "Si": 0.01, "Hf": 0.02, "Lu": 0.09, "Ge": 0.0}, "lowest_empty_state_shares": {"O": 0.43, "Si": 0.01, "Hf": 0.54, "Lu": 0.01, "Ge": 0.01}, "threshold_shift_V": 0.286, "largest_force_left_eV_per_angstrom": 0.09, "dopants": {"Ge": {"effective_coordination_number": 3.86, "oxygen_bond_angstrom": 1.751, "share_of_its_oxygens_on_Si": 0.5, "share_of_its_oxygens_on_Hf": 0.38}, "Lu": {"effective_coordination_number": 4.96, "oxygen_bond_angstrom": 2.179, "share_of_its_oxygens_on_Si": 0.41, "share_of_its_oxygens_on_Hf": 0.41}}, "Si_O_Si_bridges": 39, "oxygens_on_one_Si": 18, "O_O_bonds": 0}, "structure_from_the_learned_potentials": {"cell_angstrom": [10.5, 10.5, 29.0], "elements": "O Si O Si O O O Si Si Si Si O O O O O O O Si O O O O O O O O Si Si O O O Si Si Si Si O O O O O Si O Si Si O O Si O O O Si Si Si O O Si O O O O O O O O O O Si Si O O Si O O O Hf Hf O O O O Hf Hf O O Hf O O O Hf Hf O Hf O O O O O O Hf Hf Hf O Hf Hf O O O O O O O O O Hf Hf Hf O O O O Hf Hf O O O Hf O O Hf O Hf Hf O Hf O O O O Hf O O O O O O O Lu O Ge O Ge O O O Ge O Ge O O Lu Lu O Lu O O", "tags": "0001110010001000011100110010001011000011000011100001111111001111101111101221112211222212211111211122221112111111111222212222221111212121221222221111111111111111111111", "positions_angstrom": [[5.39, 8.342, 5.678], [2.246, 3.444, 5.762], [2.34, 6.485, 7.746], [3.57, 9.042, 10.644], [9.084, 5.169, 10.601], [3.699, 5.564, 14.93], [1.194, 2.421, 5.044], [0.856, 8.887, 6.26], [8.966, 4.104, 9.324], [4.861, 2.137, 6.376], [2.404, 6.354, 6.117], [0.125, 1.775, 7.369], [9.64, 9.444, 10.188], [1.341, 10.381, 5.823], [5.27, 7.155, 7.993], [6.27, 3.005, 6.388], [5.158, 4.375, 8.236], [3.395, 3.613, 9.998], [1.957, 1.002, 10.834], [6.851, 10.003, 16.076], [3.773, 2.955, 5.469], [7.704, 4.504, 8.272], [7.694, 1.49, 14.687], [4.952, 6.707, 12.885], [3.962, 6.274, 5.748], [1.108, 8.76, 7.858], [2.465, 8.092, 9.937], [6.443, 4.4, 7.241], [5.823, 9.786, 6.291], [7.312, 9.922, 5.702], [7.432, 0.371, 10.205], [1.628, 7.661, 5.522], [4.567, 5.267, 13.512], [0.452, 2.83, 16.469], [0.986, 2.712, 8.349], [5.941, 8.342, 8.849], [6.418, 5.698, 6.249], [5.719, 9.681, 7.92], [3.274, 0.137, 10.439], [0.053, 7.473, 15.898], [4.353, 1.982, 7.927], [0.433, 1.247, 5.866], [5.031, 0.62, 5.818], [8.786, 10.09, 6.255], [10.283, 8.885, 16.684], [5.032, 8.585, 10.154], [6.025, 9.211, 12.93], [1.553, 7.498, 8.759], [9.752, 8.802, 5.992], [9.444, 0.815, 5.403], [1.853, 4.984, 5.426], [2.603, 3.86, 11.412], [10.283, 9.223, 11.641], [4.738, 8.32, 13.138], [9.5, 9.799, 12.928], [2.066, 2.337, 11.794], [7.279, 1.962, 10.605], [5.834, 2.511, 10.055], [0.121, 3.906, 8.996], [8.699, 10.322, 7.871], [7.503, 8.36, 9.237], [1.396, 4.973, 11.358], [3.642, 4.378, 12.527], [0.284, 6.718, 9.314], [1.41, 1.622, 9.464], [2.088, 3.343, 7.36], [0.543, 1.934, 17.961], [8.305, 9.802, 9.351], [4.664, 3.09, 9.102], [8.515, 2.634, 9.772], [7.482, 2.341, 12.13], [5.295, 6.881, 6.391], [8.923, 7.22, 19.703], [7.717, 0.375, 23.952], [7.388, 9.125, 22.138], [5.282, 5.63, 19.726], [7.112, 8.113, 16.838], [5.896, 3.808, 20.384], [10.157, 0.38, 23.901], [4.86, 9.132, 21.942], [8.357, 6.216, 16.82], [2.029, 0.453, 18.586], [1.026, 3.875, 22.427], [2.466, 3.874, 23.954], [4.907, 7.38, 23.9], [8.862, 5.625, 23.527], [0.962, 3.846, 20.244], [7.716, 3.875, 23.956], [2.139, 2.125, 22.14], [9.608, 1.92, 19.634], [2.032, 3.892, 18.53], [2.491, 1.128, 14.258], [6.921, 1.489, 16.536], [3.017, 0.474, 16.902], [2.466, 0.374, 23.953], [3.826, 7.082, 19.684], [1.237, 5.788, 18.562], [8.66, 0.23, 19.868], [7.389, 2.127, 22.14], [3.611, 5.625, 23.528], [3.612, 9.124, 23.527], [6.276, 3.877, 22.429], [10.472, 10.109, 15.707], [10.161, 5.707, 19.914], [9.722, 9.045, 19.76], [2.138, 9.125, 22.139], [6.21, 7.338, 20.363], [0.673, 0.44, 20.172], [5.832, 8.812, 18.118], [8.959, 4.071, 19.573], [10.308, 4.171, 17.076], [3.099, 9.478, 19.341], [5.668, 2.332, 17.946], [0.852, 7.564, 20.329], [4.989, 2.135, 19.74], [1.025, 0.375, 22.428], [8.862, 2.126, 23.529], [10.157, 3.881, 23.898], [10.111, 2.132, 21.943], [3.863, 4.616, 18.448], [7.717, 7.375, 23.953], [1.026, 7.376, 22.425], [8.862, 9.125, 23.528], [2.466, 7.374, 23.952], [10.11, 9.134, 21.942], [10.11, 5.634, 21.942], [5.011, 8.936, 19.83], [4.865, 2.304, 15.58], [8.919, 8.885, 17.611], [8.247, 4.306, 17.652], [2.139, 5.624, 22.139], [2.212, 7.584, 18.73], [6.276, 7.375, 22.428], [3.012, 2.11, 19.274], [6.275, 0.375, 22.427], [5.849, 4.482, 14.042], [7.389, 5.624, 22.141], [10.157, 7.38, 23.898], [5.606, 6.709, 16.299], [3.611, 2.124, 23.529], [4.861, 2.131, 21.945], [4.906, 3.879, 23.9], [4.907, 0.377, 23.9], [4.86, 5.634, 21.944], [5.725, 0.356, 20.244], [0.765, 9.118, 18.072], [2.134, 3.09, 16.452], [5.255, 4.358, 16.462], [9.101, 5.248, 14.174], [0.084, 6.072, 10.909], [7.227, 3.603, 16.08], [4.02, 7.164, 15.719], [3.478, 8.753, 12.213], [6.485, 5.146, 18.216], [8.4, 2.122, 17.883], [9.137, 6.574, 15.245], [0.077, 7.599, 11.862], [3.272, 1.656, 15.664], [10.384, 2.351, 15.082], [1.016, 10.412, 11.679], [0.512, 0.654, 14.021], [7.738, 3.51, 13.879], [2.839, 7.479, 16.89], [7.609, 9.93, 14.006], [4.134, 8.503, 14.649], [8.051, 7.964, 14.921]]}, "structure_after_r2SCAN": {"cell_angstrom": [10.5, 10.5, 29.0], "elements": "O Si O Si O O O Si Si Si Si O O O O O O O Si O O O O O O O O Si Si O O O Si Si Si Si O O O O O Si O Si Si O O Si O O O Si Si Si O O Si O O O O O O O O O O Si Si O O Si O O O Hf Hf O O O O Hf Hf O O Hf O O O Hf Hf O Hf O O O O O O Hf Hf Hf O Hf Hf O O O O O O O O O Hf Hf Hf O O O O Hf Hf O O O Hf O O Hf O Hf Hf O Hf O O O O Hf O O O O O O O Lu O Ge O Ge O O O Ge O Ge O O Lu Lu O Lu O O", "tags": "0001110010001000011100110010001011000011000011100001111111001111101111101221112211222212211111211122221112111111111222212222221111212121221222221111111111111111111111", "positions_angstrom": [[5.39, 8.342, 5.678], [2.246, 3.444, 5.762], [2.34, 6.485, 7.746], [3.583, 8.938, 10.717], [9.094, 5.15, 10.59], [3.586, 5.1, 15.032], [1.194, 2.421, 5.044], [0.856, 8.887, 6.26], [8.954, 4.085, 9.329], [4.861, 2.137, 6.376], [2.404, 6.354, 6.117], [0.125, 1.775, 7.369], [9.608, 9.362, 10.193], [1.341, 10.381, 5.823], [5.27, 7.155, 7.993], [6.27, 3.005, 6.388], [5.158, 4.375, 8.236], [3.384, 3.546, 9.998], [1.892, 0.905, 10.853], [6.859, 9.321, 16.272], [3.773, 2.955, 5.469], [7.704, 4.504, 8.272], [7.52, 0.858, 14.788], [4.881, 6.33, 13.059], [3.962, 6.274, 5.748], [1.108, 8.76, 7.858], [2.476, 8.038, 9.95], [6.443, 4.4, 7.241], [5.823, 9.786, 6.291], [7.312, 9.922, 5.702], [7.413, 0.333, 10.16], [1.628, 7.661, 5.522], [4.514, 4.872, 13.652], [0.29, 2.151, 16.792], [0.986, 2.712, 8.349], [5.941, 8.342, 8.849], [6.418, 5.698, 6.249], [5.719, 9.681, 7.92], [3.229, 0.024, 10.562], [0.016, 6.656, 16.195], [4.353, 1.982, 7.927], [0.433, 1.247, 5.866], [5.031, 0.62, 5.818], [8.786, 10.09, 6.255], [10.261, 8.109, 16.9], [5.056, 8.573, 10.176], [5.951, 8.762, 13.218], [1.553, 7.498, 8.759], [9.752, 8.802, 5.992], [9.444, 0.815, 5.403], [1.853, 4.984, 5.426], [2.585, 3.717, 11.419], [10.26, 9.087, 11.626], [4.612, 7.93, 13.295], [9.458, 9.497, 12.968], [2.016, 2.225, 11.807], [7.262, 1.908, 10.598], [5.839, 2.502, 10.049], [0.121, 3.906, 8.996], [8.699, 10.322, 7.871], [7.506, 8.328, 9.2], [1.432, 4.889, 11.371], [3.646, 4.078, 12.567], [0.296, 6.682, 9.291], [1.409, 1.583, 9.465], [2.088, 3.343, 7.36], [0.471, 1.238, 18.255], [8.302, 9.765, 9.334], [4.668, 3.081, 9.101], [8.505, 2.626, 9.812], [7.43, 2.172, 12.149], [5.295, 6.881, 6.391], [8.896, 6.403, 19.882], [7.607, -0.486, 24.209], [7.279, 8.264, 22.395], [5.203, 4.784, 19.98], [7.074, 7.447, 17.03], [5.843, 2.943, 20.604], [10.048, -0.481, 24.158], [4.75, 8.27, 22.199], [8.194, 5.499, 16.995], [1.961, -0.361, 18.812], [0.916, 3.014, 22.684], [2.356, 3.012, 24.211], [4.797, 6.518, 24.157], [8.752, 4.764, 23.784], [0.832, 2.971, 20.503], [7.607, 3.014, 24.213], [2.029, 1.264, 22.396], [9.554, 1.17, 19.905], [2.023, 3.043, 18.83], [2.418, 0.686, 14.41], [6.903, 0.804, 16.753], [2.792, -0.139, 17.051], [2.357, -0.487, 24.21], [3.778, 6.263, 19.864], [1.243, 4.939, 18.858], [8.62, -0.537, 20.079], [7.279, 1.265, 22.397], [3.501, 4.763, 23.785], [3.502, 8.262, 23.784], [6.166, 3.015, 22.685], [10.457, 9.293, 15.866], [10.114, 4.887, 20.158], [9.663, 8.259, 19.979], [2.029, 8.264, 22.396], [6.126, 6.478, 20.63], [0.613, -0.392, 20.405], [5.943, 8.092, 18.448], [8.842, 3.305, 19.821], [10.118, 3.504, 17.317], [3.086, 8.684, 19.504], [5.606, 1.126, 18.226], [0.795, 6.754, 20.571], [4.941, 1.248, 20.001], [0.916, -0.486, 22.685], [8.753, 1.264, 23.786], [10.048, 3.019, 24.154], [10.002, 1.271, 22.2], [3.828, 3.772, 18.695], [7.607, 6.514, 24.21], [0.917, 6.514, 22.682], [8.752, 8.264, 23.785], [2.356, 6.512, 24.208], [10.001, 8.273, 22.198], [10.0, 4.773, 22.199], [4.965, 8.1, 20.08], [4.649, 1.873, 15.919], [8.9, 8.147, 17.826], [8.119, 3.596, 17.897], [2.029, 4.762, 22.396], [2.144, 6.771, 18.959], [6.166, 6.514, 22.684], [2.956, 1.269, 19.562], [6.166, -0.487, 22.684], [5.757, 4.048, 14.248], [7.279, 4.763, 22.398], [10.048, 6.519, 24.155], [5.471, 6.238, 16.404], [3.502, 1.263, 23.786], [4.751, 1.27, 22.202], [4.797, 3.018, 24.157], [4.798, -0.485, 24.156], [4.75, 4.772, 22.2], [5.666, -0.511, 20.577], [0.728, 8.337, 18.296], [1.96, 2.475, 16.737], [5.163, 3.906, 16.546], [9.053, 4.53, 14.407], [0.132, 5.978, 10.865], [7.062, 2.912, 16.332], [3.871, 6.687, 15.84], [3.498, 8.487, 12.256], [6.342, 4.46, 18.4], [8.353, 1.427, 18.077], [9.079, 5.849, 15.477], [0.126, 7.483, 11.829], [3.109, 1.127, 15.9], [10.241, 1.579, 15.438], [0.942, 10.3, 11.69], [0.472, 0.026, 14.274], [7.603, 2.912, 14.085], [2.756, 6.827, 17.104], [7.639, 9.288, 14.21], [3.854, 8.03, 14.758], [8.102, 7.296, 15.099]]}, "run_times": ["melt and quench of 2 cells with the learned potential PET-MAD, 64 runs (166 atoms): 2,081 to 5,269 s each on 4 vCPUs (AMD EPYC, Intel Xeon).", "r²SCAN relaxation, 128 runs (166 atoms): 111 to 739 s each on 16 vCPUs (AMD EPYC, Intel Xeon).", "HSE06 single point, 4 runs (166 atoms): 415 to 2,049 s each on 16 vCPUs (AMD EPYC, Intel Xeon)."]}